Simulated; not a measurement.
{"formula": "In2Sn2Bi3", "space_group": "Cmmm", "property": "electric field gradients and quadrupole couplings", "method": {"name": "r²SCAN+rVV10", "program": "dft", "known_error": "In our tests on 74 crystals, 83 quadrupole couplings of various elements lay typically 10% from the measured ones, and within 25% four times in five, though small ones can be far off."}, "notes": ["The gradients are for atoms at rest. Vzz is the tensor's principal value of largest size. A coupling is the size of eQVzz/h, for the isotope's tabulated quadrupole moment Q (Stone, IAEA, INDC(NDS)-0833, 2021, and for Bi arXiv:2503.19488). A site's number counts its element's sites in the structure's order. The gradients are calculated with harder PAW data than usual, which can change the gradients at elements other than Bi by about a tenth.", "Spin–orbit coupling is left out, which can move the gradients at and beside In, Sn and Bi. In our tests it moved some heavy elements' by next to nothing, and Bi's in Bi₂Se₃ by over half."], "caution": "Some of these results are doubtful; see the notes after them.", "values": {"sites": {"In": {"Vzz_1e21_V_per_m2": 2.44, "asymmetry": 0.31, "isotope": "115In", "quadrupole_coupling_size_MHz": 45.5, "highest_NQR_line_MHz": 7.52}, "Sn": {"Vzz_1e21_V_per_m2": -3.45, "asymmetry": 0.29}, "Bi1": {"Vzz_1e21_V_per_m2": 17.2, "asymmetry": 0.57, "Vzz_axis": "along c (towards a neighbouring Bi)", "isotope": "209Bi", "quadrupole_coupling_size_MHz": 175, "highest_NQR_line_MHz": 28.4}, "Bi2": {"Vzz_1e21_V_per_m2": -13.5, "asymmetry": 0.82, "Vzz_axis": "along a", "isotope": "209Bi", "quadrupole_coupling_size_MHz": 138, "highest_NQR_line_MHz": 21.6}}}, "structure": {"cell": {"a": 4.352, "b": 29.036, "c": 3.278}, "sites": [["In", "4i", 0, 0.3612, 0], ["Sn", "4j", 0, 0.0779, 0.5], ["Bi", "2c", 0.5, 0, 0.5], ["Bi", "4j", 0, 0.2103, 0.5]], "relaxed_in": "r²SCAN+rVV10", "starting_structure": "a calculated one from the Alexandria database"}, "ground_state": {"method": "r²SCAN+rVV10", "program": "dft", "energy_above_hull_meV_per_atom": 100, "magnetic_order": "none"}, "notes_on_the_results": {"notes": ["At Bi1, a coarser mesh of k-points changes the gradient by 18%.", "By Löwdin's projections, Bi1's p orbital along the axis of Vzz holds 1.02 electrons, and the two across it 1.05 each on average; Bi2's p orbital along the axis of Vzz holds 1.05 electrons, and the two across it 1.00 each on average. These counts move charge from anions to cations, so they compare only between sites with like neighbours, and to about 0.03 electron. In our tests an imbalance of under 0.2 electron followed the gradient poorly.", "At In and Sn, a coarser mesh of k-points may change the gradient by up to a quarter, or by 0.04 × 10²¹ V/m² where it is small.", "Where the asymmetry is near 1, Vzz's sign and axis say little."]}, "run_times": {"this_property": ["r²SCAN+rVV10 single point with electric field gradients, 2 runs (7 atoms, 800 eV cutoff): 30 s (900 k-points) and 72 s (1,904 k-points) on 16 vCPUs (AMD EPYC).", "r²SCAN+rVV10 single point (7 atoms, 432 k-points): 40 s on 4 vCPUs (AMD EPYC).", "Together these used 30 vCPU-minutes."]}}